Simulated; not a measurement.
{"material": "amorphous SiO₂/largely crystalline HfO₂ with an oxide layer of 75% In and 25% Sr", "family": "dipole layers between amorphous silica and largely crystalline hafnia", "design": {"dopant": "In", "codopant": "Sr", "share": 25}, "added_cations_1e14_per_cm2": {"In": 5.44, "Sr": 1.81}, "method": "Learned potentials made this structure. NEP89 quenched the two films, and PET-MAD relaxed them, and then, with every mass set to 25 u, melted the middle of the stack at 5000 K, held it at 3200 K for 4.5 ps, cooled it to 1400 K in 9 ps and then to 100 K, and relaxed it. r²SCAN at 500 eV (PAW, Γ point, dipole correction) then relaxed it for up to 12 steps, towards 0.12 eV/Å. Atoms tagged 0 stayed where the potentials put them, and those tagged 2 moved as one body. The undoped stacks' and crystalline oxides' values were calculated beforehand in the DFT code, with the same PAW files. A threshold shift is the vacuum step of a blank, which is the same stack with a layer of HfO₂, less this stack's.", "check_against_measurements": "This method missed its check: for six elements, differences between mean shifts were 0.32 V off, where 0.25 was allowed and predicting no change gives 0.44. That supports a large change's direction, and not its size. The other quantities are unchecked. No measured shift was compared for In. Measured with Sr alone, in other stacks: the most negative of five caps of unknown dose (Kirsch et al., Applied Physics Letters, 2008), whose shifts were 0.25 to 0.6 V in size (Sivasubramani et al., VLSI Symposium 2007).", "limits": "There is no silicon channel, gate metal or fixed charge, and the layer was put at the interface by hand. The potentials have no explicit long-range electrostatics. PET-MAD's energies favour large dipoles more than r²SCAN's do, so it probably exaggerates differences between layers. The slab's free faces can set its gap. The melt's height is fixed by an assumed volume for each oxide, which the added thickness mostly repeats.", "note": "This is one small glass. Its step scatters from glass to glass by 0.6 to 1.2 V, depending on the layer, so only the mean of many is a prediction. A state's shares are as the DFT code divides it among the atoms, and another division would give other shares.", "zero_of_the_shifts": "The blank only adds HfO₂ to HfO₂, which should shift nothing, yet its vacuum step lies 0.26 ± 0.05 V from that of the stack with no layer, for an unknown cause. So the zero of these shifts is unsure by about that much, and those from the blank were mostly more negative than the measured ones.", "threshold_shift_of_all_cells_V": {"mean": -0.549, "standard_error": 0.076, "cells": 127, "mean_from_the_stack_with_no_layer": -0.278}, "r2SCAN": {"vacuum_step_hafnia_less_silica_eV": -0.018, "slab_gap_eV": 2.191, "highest_filled_state_shares": {"O": 0.95, "Si": 0.0, "Hf": 0.02, "In": 0.02, "Sr": 0.01}, "lowest_empty_state_shares": {"O": 0.55, "Si": 0.08, "Hf": 0.01, "In": 0.35, "Sr": 0.01}, "threshold_shift_V": -1.807, "largest_force_left_eV_per_angstrom": 1.572, "dopants": {"In": {"effective_coordination_number": 4.31, "oxygen_bond_angstrom": 2.106, "share_of_its_oxygens_on_Si": 0.18, "share_of_its_oxygens_on_Hf": 0.68}, "Sr": {"effective_coordination_number": 4.91, "oxygen_bond_angstrom": 2.512, "share_of_its_oxygens_on_Si": 0.2, "share_of_its_oxygens_on_Hf": 0.6}}, "Si_O_Si_bridges": 46, "oxygens_on_one_Si": 4, "O_O_bonds": 0}, "structure_from_the_learned_potentials": {"cell_angstrom": [10.5, 10.5, 29.0], "elements": "O Si O O O O O O Si Si O O O Si O O O Si O O Si O O O Si Si O Si Si Si Si O O O O O O Si Si O Si O Si O O O O O Si Si O O O Si O O O Si O O Si O Si O O Si Si O O O O O Hf O O O Hf O O O O O O O O O Hf O Hf O O O O O O O Hf O O O O O Hf O Hf O O O Hf O Hf Hf Hf O O O Hf O Hf Hf O O O Hf Hf O Hf O Hf O O Hf O O O Hf O Hf Hf Hf O Hf O O In Sr In O In O O In O O O O O O O In In Sr O", "tags": "1100001100011111010100011011000110001000100101011100010010010101011010002121112222112222121221221112211112122222121211112112212221221111121221111111111111111111111", "positions_angstrom": [[8.373, 2.186, 11.333], [0.645, 1.331, 9.251], [7.84, 9.416, 5.654], [8.157, 5.403, 7.443], [1.144, 0.239, 5.901], [3.814, 4.537, 5.641], [5.38, 8.956, 10.242], [6.669, 0.796, 9.77], [5.002, 1.686, 6.176], [2.759, 5.348, 6.604], [5.724, 2.92, 5.43], [5.99, 2.052, 12.818], [4.079, 9.591, 12.348], [3.315, 0.318, 13.118], [7.123, 5.239, 11.747], [5.715, 5.948, 15.0], [7.448, 3.324, 8.952], [8.678, 5.49, 11.352], [1.737, 1.59, 8.023], [9.651, 9.846, 12.077], [8.158, 5.497, 5.816], [0.932, 2.723, 5.703], [3.029, 6.828, 6.022], [9.012, 5.22, 9.784], [9.085, 8.561, 11.143], [9.995, 9.21, 8.706], [10.26, 8.387, 10.073], [9.817, 2.82, 11.488], [6.322, 9.556, 6.22], [4.019, 7.942, 6.638], [8.679, 4.283, 8.494], [5.249, 5.652, 9.994], [8.904, 7.078, 11.798], [1.177, 5.092, 6.503], [6.14, 9.698, 7.838], [0.122, 8.522, 5.658], [0.121, 1.827, 12.52], [4.744, 5.787, 8.5], [5.435, 4.437, 5.885], [9.903, 0.354, 8.756], [5.554, 5.606, 11.587], [5.652, 0.36, 5.56], [0.051, 3.935, 6.281], [4.644, 4.362, 12.244], [9.838, 3.474, 7.675], [5.164, 2.742, 10.295], [8.956, 8.503, 7.694], [1.212, 0.444, 10.521], [0.563, 0.329, 12.013], [6.193, 2.267, 9.119], [4.578, 7.365, 8.075], [5.369, 8.294, 5.806], [9.338, 4.465, 5.327], [5.339, 8.716, 11.868], [8.583, 6.984, 5.416], [2.973, 9.179, 6.547], [0.106, 2.686, 10.034], [1.333, 9.26, 6.505], [5.412, 1.902, 7.722], [3.501, 1.804, 12.31], [9.041, 8.372, 6.072], [1.722, 10.367, 13.015], [1.845, 1.586, 6.403], [7.918, 9.121, 10.091], [5.596, 4.886, 7.447], [4.842, 2.702, 11.919], [6.527, 9.698, 9.4], [3.397, 1.702, 5.994], [6.722, 9.308, 12.507], [3.217, 5.222, 8.187], [0.969, 8.95, 8.061], [6.674, 5.241, 5.186], [6.478, 7.784, 23.387], [4.137, 4.191, 18.305], [10.434, 6.045, 23.761], [1.3, 6.047, 19.916], [7.574, 9.515, 17.49], [9.284, 2.481, 20.088], [2.376, 9.542, 23.808], [5.181, 9.533, 23.757], [2.695, 4.286, 21.984], [10.475, 4.297, 21.797], [4.16, 9.566, 20.186], [9.341, 4.254, 18.262], [2.377, 6.036, 23.802], [7.951, 0.787, 21.996], [6.477, 0.784, 23.384], [7.623, 9.538, 23.814], [0.247, 4.333, 19.723], [10.482, 0.788, 21.801], [6.602, 7.54, 17.774], [10.427, 2.549, 23.751], [2.701, 0.786, 21.993], [1.411, 7.602, 17.969], [5.232, 7.778, 21.799], [7.953, 7.791, 22.003], [2.426, 9.546, 17.957], [6.827, 4.232, 17.897], [3.727, 0.342, 14.632], [5.224, 4.283, 21.791], [2.371, 2.54, 23.803], [1.34, 9.581, 19.604], [5.363, 0.714, 19.601], [9.457, 9.537, 20.288], [2.698, 2.568, 18.585], [10.483, 7.802, 21.808], [6.582, 9.576, 19.403], [7.947, 4.292, 21.991], [3.815, 6.035, 22.274], [7.618, 2.538, 23.802], [9.065, 6.041, 22.287], [1.227, 4.29, 23.381], [2.763, 6.058, 18.384], [5.23, 0.78, 21.796], [9.117, 7.951, 18.21], [5.18, 6.029, 23.753], [5.378, 7.865, 19.608], [4.34, 2.89, 15.768], [0.068, 7.836, 19.661], [8.098, 6.108, 18.308], [5.176, 2.536, 23.75], [8.856, 9.664, 15.95], [6.556, 6.034, 19.793], [1.233, 7.791, 23.391], [1.228, 0.79, 23.385], [4.033, 6.154, 20.033], [3.816, 9.537, 22.279], [7.623, 6.034, 23.812], [9.061, 2.542, 22.277], [9.294, 6.079, 20.087], [10.433, 9.549, 23.772], [3.811, 2.537, 22.273], [4.049, 2.429, 20.135], [9.066, 0.592, 18.274], [1.281, 1.139, 17.98], [8.1, 2.478, 18.343], [1.359, 9.678, 16.293], [6.473, 4.285, 23.379], [0.04, 0.736, 19.729], [9.069, 9.541, 22.291], [2.702, 7.789, 21.996], [5.559, 4.266, 19.714], [1.348, 2.574, 20.046], [1.61, 4.263, 18.068], [10.302, 0.59, 16.419], [2.97, 4.666, 14.497], [7.325, 0.701, 12.106], [9.67, 4.369, 12.05], [5.356, 4.523, 16.427], [3.888, 0.738, 18.028], [6.596, 2.473, 19.793], [5.141, 7.552, 16.15], [5.168, 7.096, 12.158], [0.821, 5.302, 15.067], [3.542, 6.017, 16.475], [5.901, 9.496, 16.184], [6.615, 1.074, 17.612], [9.247, 2.408, 16.338], [8.684, 5.968, 16.384], [9.92, 4.334, 16.086], [5.017, 0.941, 16.103], [10.415, 7.639, 15.894], [3.973, 8.073, 18.057]]}, "structure_after_r2SCAN": {"cell_angstrom": [10.5, 10.5, 29.0], "elements": "O Si O O O O O O Si Si O O O Si O O O Si O O Si O O O Si Si O Si Si Si Si O O O O O O Si Si O Si O Si O O O O O Si Si O O O Si O O O Si O O Si O Si O O Si Si O O O O O Hf O O O Hf O O O O O O O O O Hf O Hf O O O O O O O Hf O O O O O Hf O Hf O O O Hf O Hf Hf Hf O O O Hf O Hf Hf O O O Hf Hf O Hf O Hf O O Hf O O O Hf O Hf Hf Hf O Hf O O In Sr In O In O O In O O O O O O O In In Sr O", "tags": "1100001100011111010100011011000110001000100101011100010010010101011010002121112222112222121221221112211112122222121211112112212221221111121221111111111111111111111", "positions_angstrom": [[8.441, 2.146, 11.507], [0.648, 1.316, 9.239], [7.84, 9.416, 5.654], [8.157, 5.403, 7.443], [1.144, 0.239, 5.901], [3.814, 4.537, 5.641], [5.4, 9.177, 10.328], [6.78, 0.857, 9.759], [5.002, 1.686, 6.176], [2.759, 5.348, 6.604], [5.724, 2.92, 5.43], [5.97, 2.138, 12.865], [4.467, 9.719, 12.735], [3.406, 0.516, 13.076], [7.224, 5.217, 11.755], [5.85, 7.472, 14.307], [7.448, 3.324, 8.952], [8.781, 5.477, 11.347], [1.737, 1.59, 8.023], [9.78, 9.813, 12.082], [8.158, 5.497, 5.816], [0.932, 2.723, 5.703], [3.029, 6.828, 6.022], [9.072, 5.185, 9.778], [9.079, 8.575, 11.143], [9.995, 9.21, 8.706], [10.269, 8.399, 10.072], [9.903, 2.776, 11.534], [6.322, 9.556, 6.22], [4.019, 7.942, 6.638], [8.679, 4.283, 8.494], [5.417, 5.628, 9.91], [8.964, 7.062, 11.753], [1.177, 5.092, 6.503], [6.14, 9.698, 7.838], [0.122, 8.522, 5.658], [0.294, 1.778, 12.506], [4.744, 5.787, 8.5], [5.435, 4.437, 5.885], [9.903, 0.354, 8.756], [5.688, 5.636, 11.496], [5.652, 0.36, 5.56], [0.051, 3.935, 6.281], [4.718, 4.456, 12.133], [9.838, 3.474, 7.675], [5.226, 2.793, 10.269], [8.956, 8.503, 7.694], [1.265, 0.41, 10.45], [0.691, 0.269, 11.959], [6.22, 2.264, 9.109], [4.578, 7.365, 8.075], [5.369, 8.294, 5.806], [9.338, 4.465, 5.327], [5.527, 8.767, 11.922], [8.583, 6.984, 5.416], [2.973, 9.179, 6.547], [0.097, 2.644, 10.044], [1.333, 9.26, 6.505], [5.412, 1.902, 7.722], [3.563, 1.801, 12.032], [9.041, 8.372, 6.072], [1.931, 10.256, 12.842], [1.845, 1.586, 6.403], [7.976, 9.125, 9.994], [5.596, 4.886, 7.447], [4.872, 2.783, 11.866], [6.579, 9.785, 9.404], [3.397, 1.702, 5.994], [7.071, 9.193, 12.381], [3.217, 5.222, 8.187], [0.969, 8.95, 8.061], [6.674, 5.241, 5.186], [6.64, 9.418, 22.552], [4.318, 5.768, 17.403], [10.596, 7.68, 22.926], [1.454, 7.674, 19.085], [7.761, 11.107, 16.667], [9.44, 4.103, 19.25], [2.538, 11.176, 22.973], [5.342, 11.168, 22.922], [2.856, 5.921, 21.149], [10.637, 5.932, 20.962], [4.331, 11.194, 19.369], [9.515, 5.853, 17.421], [2.538, 7.67, 22.967], [8.112, 2.422, 21.162], [6.638, 2.419, 22.549], [7.784, 11.172, 22.979], [0.397, 5.961, 18.894], [10.643, 2.423, 20.966], [6.748, 9.129, 16.968], [10.588, 4.183, 22.916], [2.862, 2.421, 21.158], [1.555, 9.226, 17.135], [5.393, 9.413, 20.964], [8.115, 9.426, 21.168], [2.517, 11.191, 17.032], [7.0, 5.847, 17.073], [3.637, 1.03, 14.566], [5.386, 5.918, 20.956], [2.532, 4.175, 22.968], [1.499, 11.231, 18.718], [5.507, 2.334, 18.791], [9.612, 11.164, 19.431], [2.828, 4.178, 17.768], [10.645, 9.437, 20.973], [6.731, 11.198, 18.563], [8.109, 5.927, 21.156], [3.976, 7.67, 21.439], [7.779, 4.172, 22.968], [9.227, 7.676, 21.452], [1.388, 5.924, 22.546], [2.886, 7.691, 17.565], [5.391, 2.414, 20.961], [9.279, 9.588, 17.322], [5.341, 7.664, 22.918], [5.521, 9.502, 18.79], [4.575, 4.359, 14.772], [0.22, 9.478, 18.81], [8.234, 7.724, 17.476], [5.337, 4.171, 22.915], [8.92, 11.335, 15.008], [6.712, 7.639, 18.973], [1.394, 9.426, 22.556], [1.389, 2.425, 22.55], [4.193, 7.75, 19.18], [3.978, 11.171, 21.444], [7.784, 7.669, 22.977], [9.222, 4.176, 21.442], [9.452, 7.719, 19.226], [10.594, 11.184, 22.937], [3.973, 4.172, 21.438], [4.21, 4.083, 19.305], [9.227, 2.221, 17.421], [1.416, 2.798, 17.109], [8.239, 4.099, 17.529], [1.262, 11.265, 15.518], [6.634, 5.92, 22.544], [0.193, 2.359, 18.887], [9.231, 11.176, 21.456], [2.863, 9.424, 21.161], [5.697, 5.888, 18.886], [1.509, 4.204, 19.224], [1.77, 5.886, 17.229], [10.369, 2.276, 15.537], [3.136, 6.42, 13.734], [7.434, 0.742, 12.452], [9.77, 4.349, 12.047], [5.499, 5.989, 15.62], [4.028, 2.368, 17.231], [6.748, 4.103, 18.972], [5.257, 9.144, 15.402], [5.203, 7.142, 11.918], [0.918, 6.889, 14.153], [3.618, 7.695, 15.657], [6.214, 11.033, 15.322], [6.77, 2.687, 16.792], [9.311, 4.047, 15.439], [8.805, 7.559, 15.548], [10.056, 5.944, 15.262], [5.21, 2.45, 15.321], [10.521, 9.243, 15.039], [4.126, 9.743, 17.23]]}, "run_times": ["melt and quench of 2 cells with the learned potential PET-MAD, 64 runs (163 atoms): 2,027 to 4,912 s each on 4 vCPUs (AMD EPYC, Intel Xeon).", "r²SCAN relaxation, 127 runs (163 atoms): 136 to 1,043 s each on 16 vCPUs (AMD EPYC, Intel Xeon).", "HSE06 single point, 4 runs (163 atoms): 420 to 833 s each on 16 vCPUs (AMD EPYC, Intel Xeon)."]}